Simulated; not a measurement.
{"formula": "Sr3GdRhO6", "space_group": "R-3c", "property": "magnetic ordering temperature, exchange couplings and magnons", "method": {"name": "r²SCAN fit to collinear orders' energies, with a classical Monte Carlo", "program": "The DFT code and UppASD 6.0.2", "known_error": "Our tests had too few crystals with such spins to give its error."}, "notes": ["These values belong to the calculated collinear order, which may well not be the real one, and another order would have others.", "The couplings are from the energies of collinear orders, with the relaxed crystal held. 10 runs were made, in cells of up to 44 atoms. The k-meshes have 16 to 32 points.", "The model leaves out anisotropy, which can hold a collinear order against a small gain.", "The Curie–Weiss temperature is much rougher than an ordering temperature, and can have the wrong sign where couplings compete.", "A coupling's neighbours are the number of such pairs that an atom of its first site has, on average.", "With the same couplings, quantum spins S would have mean-field and Curie–Weiss temperatures (S + 1)/S times as large as these classical ones.", "The model leaves out the spins' dipolar energy, which matters where they order at a few kelvin.", "The remaining notes are on the crystal's structure and ground state.", "The gap in r²SCAN is typically 20 to 30% too narrow, by our tests.", "r²SCAN can choose the wrong magnetic order, or give one to a crystal that really has none."], "caution": "Some of these results are doubtful; see the notes after them.", "structure": {"cell": {"a": 9.793, "c": 11.413}, "sites": [["Sr", "18e", 0.3697, 0, 0.25], ["Gd", "6a", 0, 0, 0.25], ["Rh", "6b", 0, 0, 0], ["O", "36f", 0.0231, 0.1805, 0.3896]], "relaxed_in": "r²SCAN", "starting_structure": "a calculated one from the Materials Project"}, "values": {"curie_temperature_K": null, "mean_field_temperature_K": null, "curie_weiss_temperature_K": -0.31, "model_keeps_the_order": false, "magnon_bandwidth_meV": null, "mean_spins_with_what_they_induce_μB": {"Gd": 7.0}, "chief_couplings": [{"pair": "Gd–Gd", "distance_Å": 5.71, "neighbours": 2, "J_meV": -0.04}, {"pair": "Gd–Gd", "distance_Å": 5.97, "neighbours": 6, "J_meV": 0.0}, {"pair": "Gd–Gd", "distance_Å": 6.81, "neighbours": 6, "J_meV": 0.0}]}, "ground_state": {"method": "r²SCAN", "program": "dft", "energy_above_hull_meV_per_atom": 0, "magnetic_order": "ferromagnetic", "kind_of_order_is_decided_in_this_method": false}, "notes_on_the_results": {"notes": ["They are fitted to E = −Σ J e·e over pairs of unit vectors, so a positive J favours parallel spins. There are 3 couplings, out to 6.8 Å, which take in those of longer bonds. The fit misses the energies by 0.00 meV per spin, where those energies span 0.11 meV per spin. One of the orders lies 0.10 meV per spin below the calculated order.", "All of one atom's couplings add up to: Gd −0.08 meV.", "Cooled in UppASD, the model ends in another collinear order, 0.10 meV per spin below this order. In that state the Gd–Gd pairs at 5.71 Å that are parallel in this order have a mean cosine of −1.00, and the Gd–Gd pairs at 5.97 Å that are parallel in this order have a mean cosine of −1.00.", "In a classical Monte Carlo (UppASD) the cooled state orders at 0.30 K, against 0.48 K in mean field. Since that state isn't the collinear order that was calculated, neither of its temperatures is given as a value.", "The remaining notes are on the crystal's structure and ground state.", "The magnetic order is undecided, since the lowest states are too close to rank with confidence.", "The gap depends on the order: in r²SCAN and on the same k-points, another state, with opposed spins and no net moment, has a gap that is 0.05 eV wider."]}, "run_times": {"this_property": ["r²SCAN single point, 2 runs (22 atoms, 32 k-points, spin-polarised): 22 to 29 s each on 4 vCPUs (AMD EPYC).", "r²SCAN single point, 8 runs (44 atoms, 16 k-points, spin-polarised): 14 to 33 s each on 16 vCPUs (AMD EPYC), summing to 2.9 min.", "UppASD, classical Heisenberg Monte Carlo temperature scan with the model's ground state (2 spins and 14 couplings per cell, supercells of some thousands of spins): 28 s on 16 vCPUs (AMD EPYC).", "Together these used 58 vCPU-minutes."]}}